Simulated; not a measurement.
{"formula": "PtAgAu", "space_group": "C2/m", "property": "Mössbauer parameters", "of": {"nucleus": "197Au"}, "method": {"name": "r²SCAN", "program": "dft", "known_error": "Those of linear gold(I) were 11 to 38% too small, and those of square-planar gold(III) up to 1.9 mm/s off, most of all where the measured one is near zero."}, "notes": ["Spin–orbit coupling is left out, which can move the gradients at and beside Pt and Au. In our tests it moved some heavy elements' by next to nothing, and Bi's in Bi₂Se₃ by over half."], "structure": {"cell": {"a": 8.814, "b": 4.07, "c": 5.785, "beta": 106.51}, "sites": [["Pt", "4i", 0.1647, 0, 0.0764], ["Ag", "4i", 0.1686, 0, 0.5827], ["Au", "4i", 0.4973, 0, 0.2466]], "relaxed_in": "r²SCAN", "starting_structure": "a calculated one from the Alexandria database"}, "values": {"sites": {"Au": {"isomer_shift_mm_per_s": null, "quadrupole_splitting_mm_per_s": 0.28, "Vzz_1e21_V_per_m2": 2.52, "asymmetry": 0.44, "Vzz_axis": "towards a neighbouring Au"}}}, "ground_state": {"method": "r²SCAN", "program": "dft", "energy_above_hull_meV_per_atom": 42, "magnetic_order": "none"}, "notes_on_the_results": {"notes": ["The parameters are for atoms at rest. Velocities are for the γ ray of 77.3 keV. The splitting has the sign of eQVzz, for the ground level's tabulated quadrupole moment Q of +547 mb (Stone, IAEA, INDC(NDS)-0833, 2021).", "At Au the isomer shift comes out as +0.19 mm/s.", "By Löwdin's projections in the DFT code, Au's d orbitals hold 9.74 electrons, and dxy + dx²−y² − (dxz + dyz)/2 − dz² is −0.01, with z along the axis of Vzz. These counts move charge from anions to cations, so they compare only between sites with like neighbours, and to about 0.03 electron. A positive imbalance makes Vzz more positive, but uneven p orbitals, which aren't counted, often outweigh it.", "The isomer shift is against a source in Pt, from the density at the nucleus by a straight line that is fitted to the measured shifts of 12 sites. It misses those by nearly a fifth of their range, so the shift isn't given as a value."]}, "run_times": {"this_property": ["r²SCAN single point with electric field gradients (6 atoms, 3,840 k-points): 31 s on 16 vCPUs (Intel Xeon).", "r²SCAN single point with electric field gradients on a coarser k-mesh as a check (6 atoms, 1,944 k-points): 83 s on 4 vCPUs (Intel Xeon).", "r²SCAN single point (6 atoms, 972 k-points): 65 s on 4 vCPUs (Intel Xeon).", "Together these used 18 vCPU-minutes."]}}